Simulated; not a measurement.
{"formula": "Ba2Cu3O4F2", "space_group": "I4/mmm", "property": "effective masses", "method": {"name": "r²SCAN without spin–orbit coupling or phonons, as the bare bands' conductivity masses, averaged over each edge's carriers at 300 K", "program": "The DFT code and BoltzTraP2 26.3.1", "known_error": "We have no test on magnets, whose masses depend strongly on the functional."}, "notes": ["A carrier's mass is the harmonic mean over directions.", "The distance to the next band is the least at one k-point, among the states within 0.1 eV of the edge.", "The masses are averaged over magnetic domains.", "A density-of-states mass is that of one band with both spins which would hold as many carriers.", "The moments are held in their order, which a real crystal may have lost at 300 K. Another order, even of nearly the same energy, can halve or double a heavy mass.", "Values are capped at 50 mₑ. A heavier mass is only rough, and the interpolation's noise can make it far too light.", "Coordinates of k are in the reciprocal axes of the conventional cell.", "The remaining notes are on the crystal's structure and ground state.", "r²SCAN can choose the wrong magnetic order, or give one to a crystal that really has none."], "caution": "Some of these results are doubtful; see the notes after them.", "structure": {"cell": {"a": 5.458, "c": 10.837}, "sites": [["Ba", "4e", 0, 0, 0.3186], ["Cu", "2a", 0, 0, 0], ["Cu", "4c", 0, 0.5, 0], ["O", "8h", 0.2477, 0.2477, 0], ["F", "4d", 0, 0.5, 0.25]], "relaxed_in": "r²SCAN", "starting_structure": "a calculated one from the Open Quantum Materials Database"}, "values": {"electron_mass_mₑ": 1.1, "electron_masses_by_direction_mₑ": {"in the ab plane": 0.76, "along c": "over 50"}, "electron_density_of_states_mass_mₑ": 2.3, "effective_density_of_conduction_states_at_300_K_per_cm3": 8.5e+19, "conduction_bottom_at": "zone-boundary point k = (0.5, 0.5, 0.5)", "distance_to_the_next_conduction_band_of_its_spin_eV": 0.6, "distance_to_the_conduction_bottom_of_the_other_spin_eV": 0.03, "hole_mass_mₑ": 1.4, "hole_masses_by_direction_mₑ": {"in the ab plane": 0.96, "along c": "over 50"}, "hole_density_of_states_mass_mₑ": 2.3, "effective_density_of_valence_states_at_300_K_per_cm3": 8.8e+19, "valence_top_at": "zone-boundary point k = (0, 0, 1)", "distance_to_the_next_valence_band_of_its_spin_eV": 0.98, "distance_to_the_valence_top_of_the_other_spin_eV": 0.59}, "ground_state": {"method": "r²SCAN", "program": "dft", "energy_above_hull_meV_per_atom": 39, "magnetic_order": "ferrimagnetic", "kind_of_order_is_decided_in_this_method": false}, "notes_on_the_results": {"notes": ["Electrons, whose edge lies at the zone-boundary point k = (0.5, 0.5, 0.5): 0.76 mₑ in the ab plane and 300 along c, with a harmonic mean of 1.14. Their density-of-states mass, that of one band with both spins which would hold as many carriers as all their valleys do, is 2.26 mₑ. At the edge's own wavevector, the next band of its spin lies 3.81 eV higher. Among the states within 0.1 eV of the edge, that vertical distance falls to about 0.60 eV. The other spin's edge lies about 0.03 eV higher.", "Holes, whose edge lies at the zone-boundary point k = (0, 0, 1): 0.96 mₑ in the ab plane and 6800 along c, with a harmonic mean of 1.45. Their density-of-states mass, that of one band with both spins which would hold as many carriers as all their valleys do, is 2.31 mₑ. At the edge's own wavevector, the next band of its spin lies 1.09 eV lower. Among the states within 0.1 eV of the edge, that vertical distance falls to about 0.98 eV. The other spin's edge lies about 0.59 eV lower.", "The gap of these bands, 0.21 eV, is well under HSE06's, 2.49, but HSE06 can overstate the gaps of such compounds, so either may be the nearer.", "The remaining notes are on the crystal's structure and ground state.", "The magnetic order is undecided, since the lowest states are too close to rank with confidence.", "Without a U, the gap in r²SCAN of a compound with moments on an open d shell can be several times too narrow."]}, "run_times": {"this_property": ["r²SCAN single point with band energies, 5 runs (11 atoms, 256 k-points, spin-polarised): from 16 s (bands at 65 k-points) to 57 s (bands at 320 k-points) on 16 vCPUs (AMD EPYC), summing to 3.3 min.", "BoltzTraP2, band interpolation and Boltzmann transport (11 atoms, 3 bands, 568 irreducible k-points): 5 s on 4 vCPUs (AMD EPYC).", "Together these used 53 vCPU-minutes."]}}